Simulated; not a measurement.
{"formula": "FrGaCr2O8", "space_group": "P-3", "property": "orbital make-up of the electronic states", "method": {"name": "r²SCAN+U (U = 1 eV on Cr), with Löwdin's projections of the states", "program": "our DFT code", "known_error": "In our tests on eleven compounds of Cr to Ni, VASP's U, which acts on other orbitals than our DFT code's, gave the d states 1 to 9 points more of the valence edge, in one made the lowest empty state another band's, and moved the d states' centre up by up to 0.4 eV and the anion's p down by up to 0.6 in the five where those were compared, while another choice of orbitals often changes a share by 10 to 60% of itself."}, "notes": ["Our DFT code projects the states on free atoms' orbitals, made orthogonal by Löwdin's method, and our own script averages over energy, so counts and shares are approximate.", "A shell's centre is the mean energy of the middle 80% of its filled states, over all its element's atoms, and its marks are the means around their 10% and 90% points. Its count includes its share of the bonds, so a formally empty shell has one too.", "What a shell has below the lowest energy that is counted, as in the 2s bands of N, O and F, is left out, so its count can be short.", "Energies are from the valence-band top, and states are counted down to −12 eV, or −17 for Ga 4s. A shell may have gaps between its marks, so its centre is a mean and needn't be a level. Weight in a distant band can pull a mark far out, and the centre too.", "The U lowers the filled states of the shell that it acts on and raises the empty ones, so these figures depend on its size.", "The shares of the highest filled and the lowest empty state are means over any states that are degenerate with them. Those within 0.3 eV can differ, since a flatter band nearby can outweigh that state.", "The rest of the states lies in shells that aren't named, such as most elements' outer s, or in no orbital, as between the atoms. Most metals' empty p shells aren't projected on, so their neighbours' counts and shares take in part of that weight.", "The values leave out spin–orbit coupling.", "The remaining notes are on the crystal's structure and ground state.", "Nearly all the compounds of Fr from which the hull is built are copies of like elements' compounds, so a missing competing phase is likelier than usual.", "In our tests on oxides, the gap in r²SCAN with a U missed measured ones by 0.5 eV on average, and was about as often too wide as too narrow."], "values": {"filled_shells": {"Ga 4s": {"electrons_per_atom": 0.4, "centre_eV": -6.25, "lower_mark_eV": -6.3, "upper_mark_eV": -5.1}, "Ga 4p": {"electrons_per_atom": 0.7, "centre_eV": -4.29, "lower_mark_eV": -4.9, "upper_mark_eV": -2.0}, "Cr 3d": {"electrons_per_atom": 3.9, "centre_eV": -3.51, "lower_mark_eV": -4.8, "upper_mark_eV": -2.5}, "O 2p": {"electrons_per_atom": 4.7, "centre_eV": -2.02, "lower_mark_eV": -4.6, "upper_mark_eV": -0.3}}, "shares_within_0.3_eV_of_the_valence_band_top_percent": {"O 2p": 98, "the rest": 2}, "shares_within_0.3_eV_of_the_conduction_band_bottom_percent": {"Cr 3d": 55, "O 2p": 35, "Ga 4s": 2, "Ga 4p": 1, "the rest": 7}, "shares_of_the_highest_filled_state_percent": {"O 2p": 98, "the rest": 2}, "shares_of_the_lowest_empty_state_percent": {"Cr 3d": 56, "O 2p": 31, "Ga 4s": 4, "Ga 4p": 2, "the rest": 8}}, "structure": {"cell": {"a": 5.233, "c": 8.508}, "sites": [["Fr", "1a", 0, 0, 0], ["Ga", "1b", 0, 0, 0.5], ["Cr", "2d", "1/3", "2/3", 0.3053], ["O", "2d", "1/3", "2/3", 0.1168], ["O", "6g", 0.0809, 0.3345, 0.3649]], "relaxed_in": "r²SCAN+U (U = 1 eV on Cr)", "starting_structure": "a guess, made by putting other elements into another crystal's structure, with its cell estimated from like compounds, by learned potentials and a fit to DFT's volumes"}, "ground_state": {"method": "r²SCAN+U", "program": "our DFT code", "energy_above_hull_meV_per_atom": 0, "magnetic_order": "none"}, "run_times": {"this_property": ["Our DFT code, r²SCAN+U single point with density of states (12 atoms, 108 k-points, 1,008-point k-mesh for the density of states): 24 s on 16 vCPUs (Intel Xeon)."]}}